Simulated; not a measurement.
{"formula": "LaCoZnGa2", "space_group": "P4/mmm", "property": "magnetic ground state among collinear orders", "method": {"name": "r²SCAN", "program": "dft", "known_error": "On metals of V to Ni other than oxides and halides in our tests, it told rightly whether a magnet has a net moment or is an antiferromagnet in 82 of 96, made strong magnets' net moments 14% too large on average, and gave moments to 13 of 22 that have no magnetic order. Its competing phases and elements may have used any of our builds. Put on one zero, their energies agreed within 0.13 meV per atom in nine of ten, but about one magnetic run in fifty ended in another state."}, "notes": ["The moments are spins alone, and a site's is that within a sphere whose radius is about 0.4 of its atom's shortest bond.", "r²SCAN puts the magnetic metals Cr, Fe and Co too low in energy beside many of their compounds, so one that has been made can seem unstable, most of all where that element is among its competing phases.", "Plain r²SCAN's moments in the antiferromagnetic metals that we tested were about right where the measured ones are large, but 1 to 2 μB too high where those are about 2 μB or less. Plain r²SCAN also gives moments, small or large, to many metals that have no magnetic order."], "caution": "Some of these results are doubtful; see the notes after them.", "values": {"magnetic_order": "antiferromagnetic", "kind_of_order_is_decided_in_this_method": true, "net_moment_μB_per_formula_unit": 0.0, "site_moments_μB": {"Co": [0.91, -0.91]}, "list_of_orders": [{"order": "the ground state's order (spins opposed in none of the Co–Co pairs at 4.54 Å and all at 4.62 Å)", "energy_meV_per_magnetic_atom": -27}, {"order": "spins opposed in half of the Co–Co pairs at 4.54 Å and none at 4.62 Å (0.6 μB on Co)", "energy_meV_per_magnetic_atom": -10.8}, {"order": "no moments", "energy_meV_per_magnetic_atom": 0}]}, "structure": {"cell": {"a": 4.554, "c": 4.626}, "sites": [["La", "1a", 0, 0, 0], ["Co", "1d", 0.5, 0.5, 0.5], ["Zn", "1c", 0.5, 0.5, 0], ["Ga", "2e", 0, 0.5, 0.5]], "relaxed_in": "r²SCAN", "starting_structure": "a calculated one from the Alexandria database"}, "ground_state": {"method": "r²SCAN", "program": "dft", "energy_above_hull_meV_per_atom": 127}, "notes_on_the_results": {"notes": ["By their coarse meshes of k-points, the list's energies can be several meV off.", "Spins are parallel out to 4.55 Å, and opposed in all of the Co–Co pairs at 4.63 Å and in none at 6.44 Å. The spins form alternating (001) layers, 4.6 Å apart. Only some starts reach its moments, and DFT often gives such a metal moments that the real one lacks, so this one's may not be real.", "This is the lowest state found from nine collinear starts. The list's distances and energies, per Co, are from rougher runs with fewer k-points, on the structure relaxed from parallel spins. With the two compared states relaxed and with the full k-points, this state lies 29 meV per Co below the state without moments."]}}